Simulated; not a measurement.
{"formula": "Mg3CdSe4", "space_group": "P-43m", "property": "Seebeck coefficient against doping and temperature", "of": {"carriers": "electrons"}, "method": {"name": "Boltzmann equation at a constant relaxation time, on r²SCAN's bands with spin–orbit coupling and without rVV10", "program": "The DFT code and BoltzTraP2 26.3.1"}, "notes": ["BoltzTraP2 interpolated the bands from 67 k-points that symmetry leaves distinct, and misses further points near the edges by about 1 meV.", "Each mass is that of one parabolic band with as many electrons and the same conductivity or Seebeck coefficient.", "While one sign of carrier conducts, the coefficient depends on how the relaxation time changes with energy, and not on its length. The second set of values has scattering in proportion to the density of states, which in doped crystals missed measurements by more, nearly always falling short, and sometimes had the wrong sign.", "The highest power factor is sought among the dopings of 10¹⁷ to 10²¹ per cm³ that give the coefficient the carriers' own sign, and leave the Fermi level within 0.5 eV of the gap.", "Doping only moves the Fermi level in the static crystal's bands, which is crude at 10²¹ per cm³. Phonon drag and polarons are left out, and whether the crystal can be so doped or so heated isn't calculated.", "The remaining notes are on the crystal's structure and ground state.", "The gap in r²SCAN+rVV10 is typically 20 to 30% too narrow, by our tests."], "caution": "Some of these results are doubtful; see the notes after them.", "structure": {"cell": {"a": 5.97}, "sites": [["Mg", "3c", 0, 0.5, 0.5], ["Cd", "1a", 0, 0, 0], ["Se", "4e", 0.2556, 0.2556, 0.2556]], "relaxed_in": "r²SCAN+rVV10", "starting_structure": "a calculated one, made by putting other elements into a structure from the Materials Project or the Crystallography Open Database and relaxing it with the learned potential PET-OMat"}, "values": {"net_doping_per_cm3": [1e+18, 1e+19, 1e+20, 1e+21], "seebeck_coefficient_microvolt_per_K": {"300 K": [-287, -116, -30, null], "600 K": [-377, -190, -60, null], "900 K": [-432, -240, -88, null]}, "seebeck_coefficient_with_scattering_by_density_of_states_microvolt_per_K": {"300 K": [-237, -80, -13, null], "600 K": [-324, -142, -28, null], "900 K": [-376, -186, -44, null]}, "conductivity_over_relaxation_time_1e18_per_ohm_m_s": {"300 K": [0.14, 1.3, 11, null], "600 K": [0.13, 1.3, 11, null], "900 K": [0.12, 1.2, 10, null]}, "fermi_level_above_the_conduction_band_bottom_eV": {"300 K": [-0.02, 0.08, 0.35, null], "600 K": [-0.09, 0.05, 0.34, null], "900 K": [-0.19, 0.0, 0.33, null]}, "conductivity_mass_in_electron_masses": {"300 K": [0.21, 0.21, 0.26, null], "600 K": [0.22, 0.22, 0.26, null], "900 K": [0.23, 0.23, 0.27, null]}, "seebeck_mass_in_electron_masses": {"300 K": [0.2, 0.2, 0.22, null], "600 K": [0.2, 0.2, 0.22, null], "900 K": [0.21, 0.21, 0.22, null]}, "highest_power_factor_over_relaxation_time_1e10_W_per_m_K2_s": {"300 K": 1.8, "600 K": 4.9, "900 K": 8.8}, "doping_at_that_power_factor_per_cm3": {"300 K": 8e+18, "600 K": 2e+19, "900 K": 4e+19}, "seebeck_coefficient_at_that_power_factor_microvolt_per_K": {"300 K": -130, "600 K": -136, "900 K": -137}, "gap_of_these_bands_eV": 2.54}, "ground_state": {"method": "r²SCAN+rVV10", "program": "dft", "energy_above_hull_meV_per_atom": 19, "magnetic_order": "none"}, "notes_on_the_results": {"notes": ["The bands have a gap of 2.54 eV, against a gap of 2.66 eV without spin–orbit coupling.", "Within 0.3 eV of their bottom, the conduction bands have minima at Γ (one valley).", "A null Seebeck coefficient at one doping is where the Fermi level would lie over 0.5 eV beyond the gap, which wasn't calculated."], "on_the_method": {"known_error": "In our only tests with gaps over 1 eV in r²SCAN, on three oxides and TiCoSb, whose gaps reach 2.2 eV, it fell short of all 14 measured coefficients, typically by a third."}}, "run_times": {"this_property": ["r²SCAN single point, 2 runs (8 atoms): 6 s (54 k-points) and 11 s (256 k-points) on 4 vCPUs (AMD EPYC).", "r²SCAN single point with band energies, 2 runs (8 atoms, 54 k-points): 6 s (bands at 2 k-points) and 9 s (bands at 19 k-points) on 4 vCPUs.", "r²SCAN+SOC single point with band energies, 3 runs (8 atoms, 54 k-points): from 11 s (bands at 20 k-points) to 28 s (bands at 56 k-points) on 16 vCPUs (AMD EPYC), summing to 58 s.", "BoltzTraP2, band interpolation and Boltzmann transport (8 atoms, 24 bands, 67 irreducible k-points): 4 s on 4 vCPUs (AMD EPYC).", "BoltzTraP2, band interpolation and search for valleys (8 atoms, 24 bands, 67 irreducible k-points): 2 s on 4 vCPUs (AMD EPYC).", "Together these used 18 vCPU-minutes."]}}